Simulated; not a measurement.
{"property": "formation energy and charge levels of a defect in a 2D semiconductor or insulator", "host": "monolayer SnSe₂ (1T)", "formula": "SnSe2", "defect": "the atoms of N₂ on a site of Se", "symbol": "N₂_Se", "series": ["Groups on a site of Se, in monolayer SnSe₂, with what is put in changing", "Monolayers with N₂ on the site of an anion, with the host changing"], "method": "Plane-wave PAW DFT in our DFT code, on a free-standing monolayer that repeats only in its plane, with no symmetry and no vibrations. r²SCAN+rVV10 made 79 rough relaxations in a cell of 36 sites at one k-point, from different sites, remade bonds, random moves and net spins, and from the lowest neutral shapes among 120 relaxations in a learned potential. The search had no starts from the learned potential PET-MAD. In 3,051 other cases its starts gave a neutral form over 0.1 eV (4% of a typical gap) below the other first starts' in 1.0%, and such a form of another defect in 2.4%. That test covered only neutral states. r²SCAN+rVV10 relaxed the lowest few at each charge in the main cell of 108 sites at Γ, and HSE06, which has no dispersion here, relaxed the lowest few of those, and each charge's shape at the next. r²SCAN+rVV10 also tried HSE06's lowest. rev-vdW-DF2 relaxed only r²SCAN+rVV10's lowest, or failing that HSE06's. Each of these three functionals has its own lattice, which is held. Forces were brought under 0.025 eV/Å. The charges from −2 to +2 were tried. The screened hybrid is a single point on HSE06's structure. It is r²SCAN with a share of exact exchange that follows the sheet's calculated screening, from 10% at short range to 100% at long range. Spin–orbit coupling is only in the values that name it, which are single points with any moment along the normal. Each listed charge's lowest state in the main cell was tested by our DFT code's search for lower electronic states. A charged cell is corrected to a lone defect by our own form of the dielectric-slab correction (after Komsa and others, Phys. Rev. X 4, 031044), with r²SCAN+rVV10's static polarisabilities and the far atoms' potentials.", "lab_check_and_known_error": "This kind missed its lab check for levels, sites and ionisation energies, and passed it for the type of doping. The levels were measured by tunnelling in Mo and W dichalcogenides on substrates, while these sheets are free, and are themselves uncertain by 0.1 to 0.35 eV. With spin–orbit shifts added, HSE06's one-electron levels missed 21 measured depths by 0.30 eV on average (14% of the gap, against a mark of 10%), mostly by being shallower, and ordered 87% of clearly different pairs rightly. Its charge transition levels missed 12 by 0.29 eV (15%), the screened hybrid's by 0.27 (14%), and both ordered only 55% rightly. HSE06 had the measured type of doping in 24 of 26 cases, and the site, shape or spin in 10 of 14, some of them measured on thicker crystals, and two hosts' ionisation energies missed by 3% on average. Before doubtful measurements were set aside those were 25 of 29, 10 of 15 and, for three hosts, 6%. No formation energy was checked against a measurement. In r²SCAN+rVV10, and mostly in Mo and W dichalcogenides, a cell about twice as large moved formation energies and levels by 0.02 eV on average (under 1% of the mean energy or gap), though a shallow carrier's can move by 0.2. In that functional VASP repeated 49 formation energies to 0.02 eV on average (0.7% of their mean size), and 99 levels to under 0.01 eV (0.3% of the gap). In 59 cases from across this kind, a search with three times the starts found an HSE06 state that was over 0.1 eV lower (4% of a typical gap) at 10 of 195 charges, by up to 0.85 eV, though at none in a Mo or W dichalcogenide.", "definitions": "A defect counts as named while its guests stay near their sites and no other atom leaves its own by most of a bond. Other defects of the same atoms, such as swaps, weren't searched in full. Charge transition levels are thermodynamic, between the lowest shapes and spins found at each charge, and include the weakly screened energy of charging a sheet in vacuum. Of the band gaps, only the screened hybrid's and G₀W₀'s have that energy too, so a level just beyond another method's edge (a negative depth) can be inside a free sheet's gap. The screened hybrid's depths can be a few tenths of an eV too large, as its gap is mostly wider than G₀W₀'s and lacks spin–orbit coupling. A substrate or a dielectric would narrow the gap, and make donors and acceptors shallower. A carrier spreads over the cell if its mean weight on the outer half of the atoms is over 60% of that on all. A charge that is only such a carrier isn't counted, and a method that doesn't hold a charge has no value for its levels. A defect that is positive at mid-gap acts as a donor, and one that is negative as an acceptor, while a neutral one may still be a deep trap. There two charges are given where a level lies within 0.1 eV, and a neutral defect's spread carrier counts as given up. The screening length is 2π times the in-plane polarisability. One-electron levels are Kohn–Sham eigenvalues above that method's valence band, aligned by the far atoms with no charge correction. They're among the ten bands on either side of the last filled one, less those that spread over the cell. Without spin or spin–orbit coupling each holds two electrons. HSE06's solid reservoirs have r²SCAN+rVV10's cells, which are scaled to its own minimum unless they hold layers, chains or molecules. In a limit that is rich in one of the host's elements, the monolayer sets the other's, and no further compound is considered. A method in which the monolayer is unstable against its elements has no such limits. Heights count from the bent sheet, and nearest atoms are in Å from the defect's middle, with z along the normal. Moments are Hirshfeld's. A small v is a vacancy.", "notes": ["N₂_Se(+2) didn't stay as it's named, since its atoms rearranged or came loose, and its values are of the form that is described.", "N₂_Se(+2) is counted, in r²SCAN+rVV10 and the runs that start from it, with another shape. There: One N lies 1.80 Å outwards from a site of Se, with 1 N at 1.09 Å. From it, that site's other neighbours are 3 Sn at 4.31 Å. One N lies 0.70 Å outwards from a site of Se, with 1 N at 1.09 Å. No covalent bond's length joins the N₂ to the sheet.", "N₂_Se(+1) didn't stay as it's named, since its atoms rearranged or came loose, and its values are of the form that is described.", "N₂_Se(+1) is counted, in r²SCAN+rVV10 and the runs that start from it, with another shape. There: One N lies 1.86 Å outwards from a site of Se, with 1 N at 1.09 Å. From it, that site's other neighbours are 3 Sn at 4.36 Å. One N lies 0.77 Å outwards from a site of Se, with 1 N at 1.09 Å. No covalent bond's length joins the N₂ to the sheet.", "N₂_Se(0) didn't stay as it's named, since its atoms rearranged or came loose, and its values are of the form that is described.", "N₂_Se(0) is counted, in r²SCAN+rVV10 and the runs that start from it, with another shape. There: One N lies 0.83 Å outwards from a site of Se, with 1 N at 1.09 Å. From it, that site's other neighbours are 3 Sn at 3.54 and 3.56 (×2) Å. One N lies 1.92 Å outwards from a site of Se, with 1 N at 1.09 Å. No covalent bond's length joins the N₂ to the sheet.", "At the charge -1, HSE06 didn't hold a further electron at the defect.", "At the charge -2, r²SCAN+rVV10 didn't hold a further electron at the defect."], "host_values": {"lattice_constants_Å": {"HSE06": [3.823], "r²SCAN+rVV10": [3.815], "rev-vdW-DF2": [3.848]}, "bonds_in_HSE06_Å": {"Sn–Se": [2.7]}, "band_gap_eV": {"HSE06": 1.52, "screened hybrid": 2.36, "r²SCAN+rVV10": 1.1, "rev-vdW-DF2": 0.71, "r²SCAN+rVV10 with spin–orbit coupling": 1.08, "G₀W₀ from r²SCAN, on HSE06's structure": 2.19}, "valence_band_from_the_vacuum_eV": {"HSE06": -6.58, "screened hybrid": -7.05, "r²SCAN+rVV10": -6.34, "rev-vdW-DF2": -6.17, "r²SCAN+rVV10 with spin–orbit coupling": -6.29}, "static_screening_length_in_r²SCAN+rVV10_Å": 57.8, "carriers_trapped_by_the_perfect_sheet": {"about": "In the same cells and methods, the sheet with no defect was searched for a pair of holes or of electrons that traps itself, from joined atoms and broken bonds, and in HSE06 for a single carrier, from a few distortions. A positive depth means that they are lower trapped than in the band, and a negative one that the state is metastable. No barrier to trapping was calculated, and none of this was checked against a measurement.", "states": [{"carriers": "two holes", "structure_in_HSE06": "Of the host's atoms, these have drawn together: Se–Se from 3.82 to 2.39 Å. Of the host's atoms, these have drawn apart: Se–Sn from 2.70 to 3.85 Å (×2). The sheet bends by 0.2 Å across the cell.", "transition": "(+2/0)", "above_the_valence_band_eV": {"HSE06": -0.08, "screened hybrid": 0.24, "r²SCAN+rVV10": -0.44}}]}, "formation_energy_eV_per_formula_unit": {"HSE06": -1.22, "r²SCAN+rVV10": -1.11, "rev-vdW-DF2": -0.81}}, "formation_energy_when_neutral_eV": {"caution": "Some of these results are doubtful; see the notes after them.", "from N₂ gas and solid Se (P3_121)": {"HSE06": 1.39, "r²SCAN+rVV10": 1.39, "rev-vdW-DF2": 0.72}, "on the two limits": "They are lower bounds, since a guest's own compounds with the host's elements may form first, which can raise them by several eV.", "Sn-rich, with N from N₂ gas": {"HSE06": 0.78, "r²SCAN+rVV10": 0.83, "rev-vdW-DF2": 0.31}, "Se-rich, with N from N₂ gas": {"HSE06": 1.39, "r²SCAN+rVV10": 1.39, "rev-vdW-DF2": 0.72}, "notes_on_the_results": {"caution": ["The defect overlaps its images, so this value depends on the cell's size. In r²SCAN+rVV10 it moves by +0.40 eV from Γ to the zone's boundary. In r²SCAN+rVV10 and rev-vdW-DF2 a carrier spreads over the cell, unlike in HSE06. At the charge 0, r²SCAN+rVV10 has another shape or spin than HSE06, and rev-vdW-DF2 starts from that. At the charge 0 the atoms didn't stay as named."]}}, "charge_with_the_Fermi_level_at_mid_gap": {"HSE06": "+1 or 0", "screened hybrid": "+1", "r²SCAN+rVV10": "+1", "rev-vdW-DF2": "+1"}, "charges_stable_within_the_gap": {"HSE06": [2, 1, 0], "screened hybrid": [2, 1, 0]}, "charge_transition_levels": [{"transition": "(+2/+1)", "caution": "Some of these results are doubtful; see the notes after them.", "from_the_vacuum_eV": {"HSE06": -6.0, "screened hybrid": -6.06, "r²SCAN+rVV10": -6.13, "rev-vdW-DF2": -6.34, "r²SCAN+rVV10 with spin–orbit coupling": -6.12}, "above_the_valence_band_eV": {"HSE06": 0.58, "screened hybrid": 0.98, "r²SCAN+rVV10": 0.2, "rev-vdW-DF2": -0.17, "r²SCAN+rVV10 with spin–orbit coupling": 0.18}, "below_the_conduction_band_eV": {"HSE06": 0.94, "screened hybrid": 1.38, "r²SCAN+rVV10": 0.9, "rev-vdW-DF2": 0.88, "r²SCAN+rVV10 with spin–orbit coupling": 0.9}, "notes_on_the_results": {"caution": ["The defect overlaps its images, so this value depends on the cell's size. In r²SCAN+rVV10 it moves by +0.12 eV from Γ to the zone's boundary. In r²SCAN+rVV10, rev-vdW-DF2 and r²SCAN+rVV10 with spin–orbit coupling a carrier spreads over the cell, unlike in HSE06. At the charge +2, r²SCAN+rVV10 has another shape or spin than HSE06, and rev-vdW-DF2 starts from that. At the charge +1, r²SCAN+rVV10 has another shape or spin than HSE06, and rev-vdW-DF2 starts from that. At the charge +2 the atoms didn't stay as named. At the charge +1 the atoms didn't stay as named."]}}, {"transition": "(+1/0)", "caution": "Some of these results are doubtful; see the notes after them.", "from_the_vacuum_eV": {"HSE06": -5.72, "screened hybrid": -5.72, "r²SCAN+rVV10": -5.65, "rev-vdW-DF2": -5.86, "r²SCAN+rVV10 with spin–orbit coupling": -5.63}, "above_the_valence_band_eV": {"HSE06": 0.85, "screened hybrid": 1.32, "r²SCAN+rVV10": 0.69, "rev-vdW-DF2": 0.31, "r²SCAN+rVV10 with spin–orbit coupling": 0.66}, "below_the_conduction_band_eV": {"HSE06": 0.67, "screened hybrid": 1.04, "r²SCAN+rVV10": 0.41, "rev-vdW-DF2": 0.4, "r²SCAN+rVV10 with spin–orbit coupling": 0.41}, "notes_on_the_results": {"caution": ["The defect overlaps its images, so this value depends on the cell's size. In r²SCAN+rVV10 it moves by +0.23 eV from Γ to the zone's boundary. In r²SCAN+rVV10, rev-vdW-DF2 and r²SCAN+rVV10 with spin–orbit coupling a carrier spreads over the cell, unlike in HSE06. At the charge +1, r²SCAN+rVV10 has another shape or spin than HSE06, and rev-vdW-DF2 starts from that. At the charge 0, r²SCAN+rVV10 has another shape or spin than HSE06, and rev-vdW-DF2 starts from that. At the charge +1 the atoms didn't stay as named. At the charge 0 the atoms didn't stay as named."]}}], "agreement_of_the_methods": "HSE06, r²SCAN+rVV10 and rev-vdW-DF2 agree on the sign of the formation energy from the elements, and span 0.67 eV, or 48% of the largest. HSE06, screened hybrid, r²SCAN+rVV10 and rev-vdW-DF2 agree on its charge at mid-gap, though a level lies close to there. From the vacuum, the 4 functionals' (+2/+1) levels span 0.34 eV, or 22% of HSE06's gap. From the vacuum, the 4 functionals' (+1/0) levels span 0.21 eV, or 14% of HSE06's gap.", "states": [{"charge": 2, "method": "HSE06", "net_spin_μB": 0, "structure": "One N lies 2.40 Å outwards from a site of Se, with 1 N at 1.09 Å. From it, that site's other neighbours are 3 Sn at 4.82 Å. One N lies 1.31 Å outwards from a site of Se, with 1 N at 1.09 Å. No covalent bond's length joins the N₂ to the sheet.", "Bader_charges_e": ["N +0.07", "N -0.09"], "one_electron_levels_in_the_gap_eV": {"HSE06": [], "r²SCAN+rVV10 with spin–orbit coupling": []}, "charge_correction_eV": 2.21, "nearest_atoms": ["N 0.00 0.00 3.87", "N 0.00 0.00 2.78", "Sn -2.15 1.24 -0.27", "Sn 2.15 1.24 -0.27", "Sn 0.00 -2.48 -0.27", "Se -1.91 3.23 1.47", "Se -1.85 -3.27 1.47", "Se -3.76 0.04 1.47", "Se 1.91 3.23 1.47", "Se 1.84 -3.27 1.47", "Se 3.75 0.04 1.47", "Se 0.00 2.15 -1.57", "Se -1.86 -1.07 -1.57", "Se 1.86 -1.07 -1.57"]}, {"charge": 1, "method": "HSE06", "net_spin_μB": 1, "structure": "One N lies 2.88 Å beyond the sheet's outer plane of atoms, in line with a site of Se along the normal, with 1 N at 1.09 Å. One N lies 1.79 Å outwards and 0.05 Å sideways from a site of Se, with 1 N at 1.09 Å. From it, that site's other neighbours are 3 Sn at 3.99 and 4.38 (×2) Å. No covalent bond's length joins the N₂ to the sheet. The sheet bends by 0.2 Å across the cell.", "largest_moments_μB": ["Sn 0.25", "Se 0.14", "Se 0.14", "Se 0.12", "Se 0.12"], "Bader_charges_e": ["N +0.04", "N -0.06"], "one_electron_levels_in_the_gap_eV": {"HSE06": ["0.88: up, filled, 67% on Se, 32% on Sn"], "r²SCAN+rVV10 with spin–orbit coupling": []}, "charge_correction_eV": 0.56, "nearest_atoms": ["N -0.02 0.00 4.35", "N -0.01 -0.01 3.26", "Sn 2.04 1.17 0.05", "Sn 0.07 -2.47 -0.37", "Sn -2.10 1.28 -0.37", "Se -1.79 -3.23 1.37", "Se -3.68 0.05 1.38", "Se 1.85 -3.29 1.45", "Se -1.92 3.24 1.45", "Se 1.94 -1.12 -1.59", "Se 0.01 2.23 -1.59", "Se -1.81 -1.05 -1.66", "Se 3.92 -0.05 1.63", "Se 1.92 3.41 1.63"], "next_states_found": [{"higher_by_eV": {"HSE06": 0.01}, "net_spin_μB": 1, "structure": "One N lies 2.48 Å outwards from a site of Se, with 1 N at 1.09 Å. From it, that site's other neighbours are 3 Sn at 4.89 Å. One N lies 1.39 Å outwards from a site of Se, with 1 N at 1.09 Å. No covalent bond's length joins the N₂ to the sheet."}]}, {"charge": 0, "method": "HSE06", "net_spin_μB": 0, "structure": "One N lies 3.56 Å beyond the sheet's outer plane of atoms, with 1 N at 1.09 Å. One N lies 2.48 Å outwards and 0.19 Å sideways from a site of Se, with 1 N at 1.09 Å. From it, that site's other neighbours are 3 Sn at 4.14 and 5.03 (×2) Å. No covalent bond's length joins the N₂ to the sheet. The sheet bends by 0.3 Å across the cell.", "Bader_charges_e": ["N +0.01", "N -0.02"], "one_electron_levels_in_the_gap_eV": {"HSE06": ["0.61: filled, 70% on Se, 29% on Sn"], "r²SCAN+rVV10 with spin–orbit coupling": []}, "nearest_atoms": ["N -0.12 -0.09 5.03", "N -0.02 -0.01 3.95", "Sn 1.93 1.13 0.48", "Sn -1.95 1.40 -0.47", "Sn 0.22 -2.36 -0.47", "Se -1.65 -3.11 1.28", "Se -3.53 0.15 1.28", "Se -1.84 3.32 1.43", "Se 1.94 -3.23 1.43", "Se 0.12 2.39 -1.62", "Se 2.12 -1.07 -1.62", "Se -1.69 -0.96 -1.77", "Se 4.14 -0.08 1.79", "Se 1.98 3.66 1.79"], "next_states_found": [{"higher_by_eV": {"HSE06": 0.22}, "net_spin_μB": 0, "structure": "One N lies 1.55 Å outwards from a site of Se, with 1 N at 1.09 Å. From it, that site's other neighbours are 3 Sn at 4.11 Å. One N lies 2.64 Å beyond the sheet's outer plane of atoms, in line with a site of Se along the normal, with 1 N at 1.09 Å. No covalent bond's length joins the N₂ to the sheet."}]}], "lowest_neutral_shapes_of_the_search": [{"method": "r²SCAN+rVV10, roughly, in the small cell", "above_the_lowest_eV": 0.0, "net_spin_μB": 0, "structure": "One N lies 0.29 Å sideways from a site of Se, with 1 N at 1.11 Å. From it, that site's other neighbours are 3 Sn at 2.67 (×2) and 3.38 Å. One N lies 1.07 Å outwards and 0.09 Å sideways from a site of Se, with 1 N at 1.11 Å."}, {"method": "r²SCAN+rVV10, roughly, in the small cell", "above_the_lowest_eV": 0.1, "net_spin_μB": 0, "structure": "One N lies 0.25 Å outwards and 0.57 Å sideways from a site of Se, with 1 N at 1.13 Å and 1 Sn at 2.51 Å. From it, that site's other neighbours are 2 Sn at 3.30 and 3.42 Å. One N lies 0.25 Å outwards and 0.58 Å sideways from a site of Se, with 1 N at 1.13 Å and 1 Sn at 2.51 Å."}], "run_times": ["r²SCAN+rVV10 single point in our DFT code (36 atoms): 18 s on 4 vCPUs (AMD EPYC).", "r²SCAN+rVV10 rough relaxations of the search, up to eight in turn, in our DFT code, 18 runs (37 atoms): 92 to 2,053 s each on 4 vCPUs (AMD EPYC 9755).", "relaxations with a learned potential, and not DFT (37 atoms): 9 s on one shared H100.", "r²SCAN+rVV10 single point in our DFT code, 5 runs (108 to 109 atoms): 64 to 318 s each on 16 vCPUs (AMD EPYC, AMD EPYC 9755, Intel Xeon 6975P-C).", "r²SCAN+rVV10 relaxation in our DFT code, 11 runs (109 atoms): 446 to 1,653 s each on 16 vCPUs (AMD EPYC 9755, Intel Xeon Platinum 8488C).", "HSE06 single point in our DFT code (108 atoms): 17 s on one H200.", "HSE06 relaxation in our DFT code, 10 runs (109 atoms): 21 to 66 s each on one H100.", "r²SCAN+rVV10 search for a lower electronic state in our DFT code, 5 runs (109 atoms): 371 to 707 s each on 16 vCPUs (AMD EPYC 9755, Intel Xeon 6975P-C).", "HSE06 search for a lower electronic state in our DFT code, 5 runs (109 atoms): 50 to 63 s each on one H100.", "screened hybrid single point in our DFT code (108 atoms): 58 s on one H200.", "screened hybrid single point with a search for a lower electronic state in our DFT code, 3 runs (109 atoms): 65 to 171 s each on one H100.", "rev-vdW-DF2 single point in our DFT code (108 atoms): 41 s on 16 vCPUs (AMD EPYC).", "rev-vdW-DF2 relaxation with a search for a lower electronic state in our DFT code, 3 runs (109 atoms): 242 to 613 s each on 16 vCPUs (AMD EPYC 9755).", "r²SCAN+rVV10 spin–orbit single point in our DFT code (108 atoms): 20 s on one H200.", "r²SCAN+rVV10 spin–orbit single point with a search for a lower electronic state in our DFT code, 3 runs (109 atoms): 16 to 46 s each on one H100."]}